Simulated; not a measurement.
{"formula": "Ca", "space_group": "Fm-3m", "property": "relaxed structure and ground state", "method": {"name": "vdW-DF2", "program": "VASP 6.6.1", "in_general": "The crystal is relaxed with density functional theory in VASP, a plane-wave PAW code, using vdW-DF2, a nonlocal van der Waals functional, with spin. DFT starts from a learned potential's guess (PET-MAD or PET-OMat) where that lies near the starting structure, and from the starting structure too where the guess goes far. A few collinear magnetic orders are tried wherever a moment survives, and the relaxation keeps the starting symmetry unless such an order lowers it. All this is at 0 K, for perfectly ordered crystals, without zero-point energy, spin–orbit coupling or a Hubbard U. VASP gives the energies, forces and stresses, and our own optimiser moves the atoms and the cell, with the stress corrected for the finite cutoff."}, "structure": {"cell": {"a": 5.484}, "sites": [["Ca", "4a", 0, 0, 0]], "relaxed_in": "vdW-DF2", "starting_structure": "a measured one from the Crystallography Open Database", "before_relaxation": {"space_group": "Fm-3m", "cell": {"a": 5.588}, "sites": [["Ca", "4a", 0, 0, 0]]}}, "values": {"volume_Å3_per_atom": 41.24, "density_g_per_cm3": 1.61, "formation_energy_eV_per_atom": 0.0, "band_gap_eV": 0.0, "magnetic_order": "none"}, "measured": ["Measured at 299 K: a = 5.588 Å (Bernstein and Smith, Acta Crystallographica, 1959; COD 9011033). The relaxed volume is 5.5% smaller."], "notes_on_the_results": {"notes": ["Relaxed Ca: space group Fm-3m, 1 atom in the primitive cell, 41.24 Å³ per atom, 1.61 g/cm³", "Neighbours: Ca has 12 Ca at 3.88 Å [cuboctahedron].", "Formation energy: 0.000 eV per atom, from fcc Ca (space group Fm-3m).", "Magnetism: no moments survive from a start with parallel spins.", "Band gap (vdW-DF2): none, so it is a metal. The density of states at the Fermi level, averaged over about 0.1 eV, is 1.47 per eV per atom."]}, "run_times": {"this_calculation": ["VASP, vdW-DF2 single point (1 atom, 5×5×5 k-mesh, spin-polarised, light settings): 11 s on 16 vCPUs (AMD EPYC).", "The learned potential PET-OMat, finite-difference Hessian to precondition DFT's relaxation, 3 runs (1 atom): 8 s each on 4 vCPUs (AMD EPYC), summing to 24 s.", "VASP, vdW-DF2 relaxation, 3 runs (1 atom): from 29 s (11×11×11 k-mesh, 3 steps) to 5.2 min (14×14×14 k-mesh, 3 steps) on 16 vCPUs, summing to 6.3 min.", "VASP, vdW-DF2 single point with band energies (1 atom, 10×10×10 k-mesh, bands at 108 k-points): 37 s on 16 vCPUs (AMD EPYC).", "Together these used 1.9 vCPU-hours."]}}